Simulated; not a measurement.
{"reaction": "Cd(NMe2)2 → Cd(NMe2) + NMe2", "what": "Loss of NMe2 from bis(dimethylamido)cadmium as a radical, in the gas", "ligands": {"NMe2": "dimethylamido"}, "about": "Each species is calculated as one uncharged molecule in vacuum, in its lowest form found, whatever its form in a real solid, liquid or vapour. Molecules are chosen to fill series, and some have never been made.", "series": ["Loss of NMe2 from M(NMe2)2 as a radical, in the gas", "Loss of X from CdX2 as a radical, in the gas"], "method": {"program": "The DFT code, in Gaussian basis sets, with all electrons and scalar relativity (X2C).", "structures": "Shapes, conformers and spins were searched with the learned potential OrbMol-v2. The lowest few of each spin were then relaxed in PBE0-D3(BJ), which also gave the harmonic vibrations. That used x2c-TZVPPall on C and H, and the energies' basis on other atoms.", "energies": "Single points on those structures, each with a search for lower electronic states, in x2c-TZVPPall (quadruple zeta from K on) with added diffuse functions, and with no counterpoise correction. Open shells are unrestricted, and so is a singlet where that lowers it. Each species has the spin that is lowest in ωB97M-V, which is the main method. ωB97M(2) is a double hybrid.", "CCSD(T)": "On restricted Hartree–Fock orbitals, in x2c-TZVPPall, plus MP2's change on going to x2c-QZVPPall with added diffuse functions. Hf to Hg instead have cc-pwCVTZ-PP and cc-pwCVQZ-PP, with core potentials. The valence is correlated, with any shells just under it, and the rest is frozen. It isn't extrapolated to a complete basis.", "thermal_terms": "An ideal gas at 1 bar, of rigid rotors with PBE0-D3(BJ)'s unscaled harmonic vibrations. The entropy of modes under about 100 cm⁻¹ is damped by Grimme's formula. Only one conformer counts, so entropies and free energies of floppy molecules are rough. All the methods share these terms, and the spin–orbit shift.", "charges_and_bond_orders": "Intrinsic charges and spin populations come from the DFT code's own form of intrinsic atomic orbitals, and bond orders are Wiberg–Mayer indices in similar orbitals.", "spin_orbit_coupling": "Its shift is that of self-consistent two-component PBE0, in a triple-zeta basis with spin–orbit core potentials on heavy atoms. A light degenerate radical has its first-order lowering instead, and a free F, Cl or Br atom has its hydride's shift plus that lowering (an atom's from the DFT code's built-in PBE atom)."}, "check_against_measurements": "This reaction counts as unchecked, as the check had too few cases like it. On 36 measured main-group bond enthalpies (nearly all to H, halogens or alkyls, and none of them to Ga or In), ωB97M-V is off by a mean of 10 kJ/mol (3.1%), and passes the marks that were set beforehand.", "check_of_the_search": "Of 139 random reactions that were searched again, with 2.5 times the effort and other random starts, 0 of 263 species and 2 of 32 saddles came out over 4 kJ/mol lower. The largest fall in a barrier was 41 kJ/mol (13%). The reaction enthalpies moved by a mean of 0.1 kJ/mol (0.04%). That leaves out 1 whose repeat hadn't ended.", "doubts": ["Some of these results are doubtful; see the notes after them."], "products_less_reactants": {"enthalpy_at_298_K_kJ_per_mol": {"ωB97M-V": 220.7, "PBE0-D3(BJ)": 191.8, "r²SCAN-D4": 177.1, "ωB97M(2)": 224.8, "CCSD(T)": 218.9}, "agreement": "The 5 values agree on its sign. They span 48 kJ/mol, or 22% of ωB97M-V's.", "its_parts_kJ_per_mol": {"ωB97M-V electronic energy": 232.2, "spin–orbit shift": 0.4, "PBE0-D3(BJ) zero-point energy": -13.8, "heating to 298 K": 1.9}, "PBE0-D3(BJ)_entropy_at_298_K_J_per_mol_K": 192, "ωB97M-V_Gibbs_energy_at_1_bar_kJ_per_mol": {"298 K": 164, "500 K": 123, "700 K": 83}, "D3(BJ)_dispersion's_part_of_PBE0's_value_kJ_per_mol": 7.9}, "the_broken_bond_in_PBE0-D3(BJ)": {"ligand": "NMe2", "distances_Å": {"Cd–N": 1.996}, "bond_order": 0.52, "relaxed_force_constant_N_per_m": 247, "ligand's_intrinsic_charge_e": -0.63, "ligand's_Bader_charge_e": -0.49, "electronic_energy_to_part_the_unrelaxed_fragments_kJ_per_mol": 222, "their_relaxation_afterwards_kJ_per_mol": {"the rest": -18, "the ligand": -2}}, "ceilings_on_the_rate": {"method": "A rough ceiling, as no path was searched: the equilibrium constant, times the rate at which the two products would rejoin if every collision of hard spheres 5 Å across did so, and at most kT/h. A barrier to rejoining, a change of spin or the need to line up makes the real rate lower, perhaps by powers of ten. It's the forward rate alone, in the high-pressure limit, so a small molecule at a reactor's pressure can be far slower, and a surface far faster. The rates aren't checked against measurements, and an error of 10 kJ/mol changes one 8-fold at 300 °C. The methods share their entropies, whose error can be tenfold too, and isn't in the spread.", "200 °C": {"log10_of_the_rate_per_s": {"ωB97M-V": -4.4, "PBE0-D3(BJ)": -1.2, "r²SCAN-D4": 0.4, "ωB97M(2)": -4.8, "CCSD(T)": -4.2}, "spread_across_methods_in_powers_of_ten": 5.3, "in_ωB97M-V": {"set_by": "the products' parting", "ΔH_kJ_per_mol": 219, "log10_of_the_prefactor_of_exp(−ΔH/RT)_per_s": 19.8}}, "300 °C": {"log10_of_the_rate_per_s": {"ωB97M-V": -0.1, "PBE0-D3(BJ)": 2.5, "r²SCAN-D4": 3.8, "ωB97M(2)": -0.5, "CCSD(T)": 0.0}, "spread_across_methods_in_powers_of_ten": 4.3, "in_ωB97M-V": {"set_by": "the products' parting", "ΔH_kJ_per_mol": 219, "log10_of_the_prefactor_of_exp(−ΔH/RT)_per_s": 19.8}}, "400 °C": {"log10_of_the_rate_per_s": {"ωB97M-V": 2.9, "PBE0-D3(BJ)": 5.1, "r²SCAN-D4": 6.2, "ωB97M(2)": 2.5, "CCSD(T)": 3.0}, "spread_across_methods_in_powers_of_ten": 3.7, "in_ωB97M-V": {"set_by": "the products' parting", "ΔH_kJ_per_mol": 218, "log10_of_the_prefactor_of_exp(−ΔH/RT)_per_s": 19.7}}}, "species": [{"species": "Cd(NMe2)2", "name": "bis(dimethylamido)cadmium", "formula": "C4H12CdN2", "spin": "singlet", "starts_relaxed": {"by the learned potential": 32, "by DFT, until clearly higher": 1}, "in_PBE0-D3(BJ)": {"bonds_to_the_centre": [{"ligand": "NMe2", "count": 2, "distances_Å": {"Cd–N": 1.996}, "bond_order": 0.52, "relaxed_force_constant_N_per_m": 247, "ligand's_intrinsic_charge_e": -0.63}], "angles_degrees": {"N–Cd–N": [173]}, "centre's_charge_e": {"intrinsic": 1.27, "Bader": 0.99}, "dipole_moment_D": 0.48, "highest_filled_level_eV": -5.56, "orbital_gap_eV": 4.83, "zero_point_energy_kJ_per_mol": 424.5, "entropy_at_298_K_J_per_mol_K": 431, "strongest_harmonic_infrared_bands_[cm⁻¹,km/mol]": [[1000, 213], [1236, 111], [2934, 615], [2974, 290], [3089, 116]], "atoms_Å": "Cd 0.000 0.000 0.000; C 2.036 2.181 0.330; N 1.539 1.151 -0.542; C 1.773 1.468 -1.925; H 3.117 2.325 0.179; H 1.562 3.165 0.167; H 1.892 1.917 1.381; H 1.431 0.665 -2.582; H 2.850 1.601 -2.112; H 1.281 2.399 -2.254; C -2.793 -0.892 0.660; N -1.439 -1.317 0.421; C -1.139 -2.545 1.108; H -3.503 -1.665 0.328; H -3.012 -0.700 1.725; H -3.028 0.019 0.106; H -1.822 -3.345 0.782; H -1.239 -2.473 2.204; H -0.123 -2.884 0.892"}}, {"species": "Cd(NMe2)", "name": "(dimethylamido)cadmium", "formula": "C2H6CdN", "spin": "doublet", "⟨S²⟩_in_ωB97M-V": 0.772, "starts_relaxed": {"by the learned potential": 16, "by DFT, until clearly higher": 1}, "in_PBE0-D3(BJ)": {"bonds_to_the_centre": [{"ligand": "NMe2", "count": 1, "distances_Å": {"Cd–N": 2.363}, "bond_order": 0.41, "relaxed_force_constant_N_per_m": 14, "ligand's_intrinsic_charge_e": -0.31}], "centre's_charge_e": {"intrinsic": 0.31, "Bader": 0.22}, "centre's_intrinsic_spin_population": 0.29, "dipole_moment_D": 1.2, "highest_filled_level_eV": -5.45, "orbital_gap_eV": 2.75, "zero_point_energy_kJ_per_mol": 208.0, "entropy_at_298_K_J_per_mol_K": 344, "strongest_harmonic_infrared_bands_[cm⁻¹,km/mol]": [[1211, 77], [1427, 36], [2963, 244], [3004, 52], [3104, 42]], "atoms_Å": "Cd 0.000 0.000 0.000; C 2.135 -2.222 0.817; N 2.172 -0.881 0.296; C 2.988 -0.033 1.124; H 3.143 -2.659 0.746; H 1.459 -2.846 0.230; H 1.843 -2.285 1.876; H 2.716 -0.049 2.190; H 2.956 0.999 0.770; H 4.031 -0.377 1.064"}}, {"species": "NMe2", "name": "dimethylaminyl radical", "formula": "C2H6N", "smiles": "C[N]C", "spin": "doublet", "⟨S²⟩_in_ωB97M-V": 0.754}], "notes_on_the_results": {"doubts": ["CCSD(T) is unsure for Cd(NMe2), whose T1 diagnostic is 0.040."]}, "run_times": ["search over shapes, conformers and spins, with the learned potential OrbMol-v2, 3 runs (9 to 19 atoms): 11 to 106 s each on 4 vCPUs (AMD EPYC).", "PBE0-D3(BJ) relaxations and vibrations, in the DFT code (19 atoms): 170 s on 8 vCPUs (AMD EPYC).", "single points in four functionals, with PBE0's charges and bond orders, in the DFT code (19 atoms): 120 s on 8 vCPUs (AMD EPYC).", "PBE0-D3(BJ) relaxations and vibrations, in the DFT code, 2 runs (9 to 10 atoms): 16 to 150 s each on 4 vCPUs (AMD EPYC).", "single points in four functionals, with PBE0's charges and bond orders, in the DFT code, 2 runs (9 to 10 atoms): 31 to 102 s each on 4 vCPUs (AMD EPYC).", "PBE0 single points without and with spin–orbit coupling, in the DFT code (19 atoms): 19 s on 8 vCPUs (AMD EPYC).", "CCSD(T) in a triple-zeta basis, and MP2 in a quadruple-zeta one, in the DFT code, 2 runs (10 to 19 atoms): 602 to 625 s each on 16 vCPUs (AMD EPYC).", "PBE0 single points without and with spin–orbit coupling, in the DFT code, 2 runs (9 to 10 atoms): 23 to 41 s each on 4 vCPUs (AMD EPYC).", "CCSD(T) in a triple-zeta basis, and MP2 in a quadruple-zeta one, in the DFT code (9 atoms): 28 s on 8 vCPUs (AMD EPYC).", "PBE0-D3(BJ) single points of the two unrelaxed fragments, in the DFT code (10 atoms): 10 s on 4 vCPUs (AMD EPYC)."]}